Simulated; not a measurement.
{"formula": "FrCdAuS2", "space_group": "Cmme", "property": "orbital make-up of the electronic states", "method": {"name": "r²SCAN+rVV10, with Löwdin's projections of the states", "program": "our DFT code", "known_error": "In our tests on 61 crystals, our DFT code and VASP agreed within 0.05 eV on a centre and 1 point on a share nine times in ten, but another choice of orbitals often changes a share by 10 to 60% of itself, and typically moves a centre by 0.1 eV, or by 0.3 for an early metal's d and 0.7 for a metal's p."}, "notes": ["Our DFT code projects the states on free atoms' orbitals, made orthogonal by Löwdin's method, and our own script averages over energy, so counts and shares are approximate.", "A shell's centre is the mean energy of the middle 80% of its filled states, over all its element's atoms, and its marks are the means around their 10% and 90% points. Its count includes its share of the bonds, so a formally empty shell has one too.", "In our tests against measurement (in arXiv:1505.05245 and arXiv:2007.11150), r²SCAN put the d states of Zn and Cd 1.6 to 3.2 eV too high.", "Energies are from the valence-band top, and states are counted down to −12 eV, or −17 for Cd 4d and S 3p. A shell may have gaps between its marks, so its centre is a mean and needn't be a level. Weight in a distant band can pull a mark far out, and the centre too.", "The shares of the highest filled and the lowest empty state are means over any states that are degenerate with them. Those within 0.3 eV can differ, since a flatter band nearby can outweigh that state.", "These states are calculated without spin–orbit coupling, which would split Au 5d.", "The remaining notes are on the crystal's structure and ground state.", "Nearly all the compounds of Fr from which the hull is built are copies of like elements' compounds, so a missing competing phase is likelier than usual.", "The gap in r²SCAN+rVV10 is typically 20 to 30% too narrow, by our tests."], "caution": "Some of these results are doubtful; see the notes after them.", "values": {"filled_shells": {"Cd 4d": {"electrons_per_atom": 10.0, "centre_eV": -8.0, "lower_mark_eV": -8.2, "upper_mark_eV": -7.5}, "Au 5d": {"electrons_per_atom": 9.6, "centre_eV": -3.01, "lower_mark_eV": -4.6, "upper_mark_eV": -1.2}, "S 3p": {"electrons_per_atom": 5.1, "centre_eV": -2.33, "lower_mark_eV": -5.3, "upper_mark_eV": -0.6}}, "shares_within_0.3_eV_of_the_valence_band_top_percent": {"S 3p": 53, "Au 5d": 32, "Cd 4d": 2, "the rest": 13}, "shares_within_0.3_eV_of_the_conduction_band_bottom_percent": {"S 3p": 13, "Au 5d": 5, "the rest": 81}, "shares_of_the_highest_filled_state_percent": {"S 3p": 42, "Au 5d": 37, "Cd 4d": 1, "the rest": 19}, "shares_of_the_lowest_empty_state_percent": {"Au 5d": 11, "S 3p": 11, "the rest": 77}}, "structure": {"cell": {"a": 6.554, "b": 14.042, "c": 6.149}, "sites": [["Fr", "4g", 0, 0.25, 0.271], ["Cd", "4a", 0.25, 0, 0], ["Au", "4d", 0, 0, 0.5], ["S", "8m", 0, 0.1076, 0.7869]], "relaxed_in": "r²SCAN+rVV10", "starting_structure": "a guess, made by putting other elements into another crystal's structure, with its cell estimated from like compounds, by learned potentials and a fit to DFT's volumes"}, "ground_state": {"method": "r²SCAN+rVV10", "program": "our DFT code", "energy_above_hull_meV_per_atom": 0, "magnetic_order": "none"}, "notes_on_the_results": {"notes": ["The rest of the states lies in shells that aren't named, such as most elements' outer s, or in no orbital, as between the atoms. At the conduction-band bottom it is so large that the named shells are a poor description. Most metals' empty p shells aren't projected on, so their neighbours' counts and shares take in part of that weight."]}, "run_times": {"this_property": ["Our DFT code, r²SCAN+rVV10 single point with density of states (10 atoms, 100 k-points, 900-point k-mesh for the density of states): 42 s on 16 vCPUs (Intel Xeon)."]}}